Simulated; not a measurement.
{"formula": "Ca4SiN4", "space_group": "P2_1/c", "property": "Seebeck coefficient against doping and temperature", "of": {"carriers": "holes"}, "method": {"name": "Boltzmann equation at a constant relaxation time, on r²SCAN's bands with spin–orbit coupling", "program": "The DFT code and BoltzTraP2 26.3.1", "known_error": "In our only tests with gaps over 1 eV in r²SCAN, on three oxides and TiCoSb, whose gaps reach 2.2 eV, it fell short of all 14 measured coefficients, typically by a third. Our checks add no k-points between the lines that a note describes, so a value can occasionally be off by several times what they show, above all where many bands cross near an edge, as in a supercell."}, "notes": ["Each mass is that of one parabolic band with as many holes and the same conductivity or Seebeck coefficient.", "The values without an axis are for grains of all orientations side by side. In so low a symmetry the axes are the conductivity's principal ones, which are found anew at each doping and temperature.", "While one sign of carrier conducts, the coefficient depends on how the relaxation time changes with energy, and not on its length. The second set of values has scattering in proportion to the density of states, which in doped crystals missed measurements by more, nearly always falling short, and sometimes had the wrong sign.", "Doping only moves the Fermi level in the static crystal's bands, which is crude at 10²¹ per cm³. Phonon drag and polarons are left out, and whether the crystal can be so doped or so heated isn't calculated.", "The remaining notes are on the crystal's structure and ground state.", "The gap in r²SCAN is typically 20 to 30% too narrow, by our tests."], "caution": "Some of these results are doubtful; see the notes after them.", "values": {"net_doping_per_cm3": [1e+18, 1e+19, 1e+20, 1e+21], "seebeck_coefficient_microvolt_per_K": {"300 K": [694, 496, 301, 123], "600 K": [773, 575, 377, 183], "900 K": [816, 617, 419, 223]}, "seebeck_coefficient_with_scattering_by_density_of_states_microvolt_per_K": {"300 K": [616, 418, 225, 66], "600 K": [718, 519, 322, 134], "900 K": [764, 573, 375, 180]}, "seebeck_coefficient_by_axis_microvolt_per_K": {"best conducting": {"300 K": [695, 496, 301, 118], "600 K": [762, 564, 366, 169], "900 K": [798, 600, 401, 202]}, "second": {"300 K": [670, 472, 325, 144], "600 K": [796, 598, 400, 205], "900 K": [838, 640, 442, 246]}, "third": {"300 K": [717, 519, 277, 110], "600 K": [772, 574, 376, 189], "900 K": [828, 630, 432, 239]}}, "conductivity_over_relaxation_time_1e18_per_ohm_m_s": {"300 K": [0.0052, 0.052, 0.51, 4.0], "600 K": [0.0031, 0.031, 0.3, 2.6], "900 K": [0.0021, 0.021, 0.2, 1.9]}, "conductivity_over_relaxation_time_by_axis_1e18_per_ohm_m_s": {"best conducting": {"300 K": [0.0089, 0.088, 0.86, 6.9], "600 K": [0.005, 0.05, 0.49, 4.2], "900 K": [0.0032, 0.031, 0.31, 2.8]}, "second": {"300 K": [0.0034, 0.034, 0.33, 3.0], "600 K": [0.0024, 0.024, 0.24, 2.2], "900 K": [0.0018, 0.018, 0.18, 1.7]}, "third": {"300 K": [0.0034, 0.034, 0.32, 2.2], "600 K": [0.0018, 0.018, 0.18, 1.5], "900 K": [0.0013, 0.012, 0.12, 1.1]}}, "undoped_seebeck_coefficient_microvolt_per_K": {"900 K": -950}, "undoped_seebeck_coefficient_with_scattering_by_density_of_states_microvolt_per_K": {"900 K": -1007}, "undoped_seebeck_coefficient_by_axis_microvolt_per_K": {"best conducting": {"900 K": -944}, "second": {"900 K": -974}, "third": {"900 K": -926}}, "undoped_conductivity_over_relaxation_time_1e18_per_ohm_m_s": {"900 K": 0.0001}, "undoped_conductivity_over_relaxation_time_by_axis_1e18_per_ohm_m_s": {"best conducting": {"900 K": 0.00014}, "second": {"900 K": 9.9e-05}, "third": {"900 K": 6.5e-05}}, "undoped_carriers_of_each_sign_per_cm3": {"900 K": 2700000000000000.0}, "fermi_level_below_the_valence_band_top_eV": {"300 K": [-0.15, -0.09, -0.02, 0.05], "600 K": [-0.36, -0.24, -0.12, 0.01], "900 K": [-0.6, -0.42, -0.24, -0.06]}, "conductivity_mass_in_electron_masses": {"300 K": [5.4, 5.4, 5.6, 7.0], "600 K": [9.2, 9.2, 9.3, 11], "900 K": [14, 14, 14, 15]}, "seebeck_mass_in_electron_masses": {"300 K": [4.7, 4.7, 4.8, 4.7], "600 K": [4.4, 4.4, 4.3, 4.1], "900 K": [4.0, 4.0, 4.0, 3.9]}, "highest_power_factor_over_relaxation_time_1e10_W_per_m_K2_s": {"300 K": 6.9, "600 K": 8.8, "900 K": 9.2}, "doping_at_that_power_factor_per_cm3": {"300 K": 5e+20, "600 K": 9e+20, "900 K": 1e+21}, "seebeck_coefficient_at_that_power_factor_microvolt_per_K": {"300 K": 171, "600 K": 192, "900 K": 223}, "gap_of_these_bands_eV": 1.85}, "structure": {"cell": {"a": 9.138, "b": 5.958, "c": 10.952, "beta": 116.29}, "sites": [["Ca", "4e", 0.0459, 0.0805, 0.3787], ["Ca", "4e", 0.149, 0.0776, 0.154], ["Ca", "4e", 0.3548, 0.6514, 0.2317], ["Ca", "4e", 0.4194, 0.244, 0.4563], ["Si", "4e", 0.233, 0.6464, 0.4516], ["N", "4e", 0.0941, 0.7458, 0.5114], ["N", "4e", 0.1626, 0.0684, 0.8256], ["N", "4e", 0.3001, 0.621, 0.8885], ["N", "4e", 0.3984, 0.5306, 0.6047]], "relaxed_in": "r²SCAN", "starting_structure": "a measured one from the Crystallography Open Database"}, "ground_state": {"method": "r²SCAN", "program": "dft", "energy_above_hull_meV_per_atom": 0, "magnetic_order": "none"}, "notes_on_the_results": {"notes": ["The holes are so heavy that they may hop rather than move in bands, which the calculation assumes.", "The bands have a gap of 1.85 eV, against a gap of 1.85 eV without spin–orbit coupling.", "Within 0.3 eV of their top, the valence bands have maxima at Γ (one valley), at Γ (one valley, 0.10 eV lower), at the zone-boundary point k = (0, 0.5, 0) (one valley, 0.11 eV lower), at the zone-boundary point k = (0, 0.5, 0.5) (one valley, shared by 2 bands, 0.19 eV lower) and further off at other points. Here k is in the reciprocal axes of the conventional cell. Valleys with a barrier of under 15 meV between them count as one. Where two bands cross, the interpolation can make the crossing look like a valley.", "The sums count the calculated bands' states within 1.2 eV of the band edges, with BoltzTraP2's limit on the Fermi function's argument (fd._FD_XMAX) set to 60. For the second set, our script finds the mean squared velocity at each energy in bins of 0.005 meV, on up to eight randomly shifted k-meshes.", "BoltzTraP2 interpolated the bands from 561 k-points that symmetry leaves distinct, and misses further points near the edges by about 1 meV. The crystal's lattice planes lie up to 9.8 Å apart, so each k-point near a band edge was put on a line of 16 across the zone, at right angles to those planes. As a check, the sums were repeated with lines of half as many, and with a Fourier series that is smoother from one line to the next, each time with other random shifts. That changes the given tables of Seebeck coefficients and conductivities by 3% or less, with a coefficient's size taken as at least 86 μV/K and at most 500.", "The undoped values hang on the gap, and the coefficient above all on the assumption that electrons and holes have the same relaxation time. At 900 K they hold only for a perfect crystal, since a real one's defects can outnumber so few carriers. At 300 and 600 K so few carriers cross the gap that they aren't given.", "The highest power factor is sought among the dopings of 10¹⁷ to 10²¹ per cm³ that give the coefficient the carriers' own sign, and leave the Fermi level within 0.5 eV of the gap. At 900 K it is still rising at one of those limits.", "The remaining notes are on the crystal's structure and ground state.", "Learned potentials relaxed some other structures of this formula and put them higher, and DFT didn't calculate them, so one may still be lower."]}, "run_times": {"this_property": ["r²SCAN+SOC single point with band energies, 3 runs (36 atoms, 24 k-points): from 45 s (bands at 28 k-points) to 86 s (bands at 59 k-points) on 16 vCPUs (AMD EPYC), summing to 3.3 min.", "r²SCAN+SOC single point with band energies, 3 runs (36 atoms, 24 k-points): from 3.9 min (bands at 156 k-points) to 11 min (bands at 157 k-points) on 16 vCPUs (Intel Xeon), summing to 23 min.", "BoltzTraP2, band interpolation and Boltzmann transport, 3 runs (36 atoms, 26 bands): from 21 s (283 irreducible k-points) to 27 s (561 irreducible k-points) on 4 vCPUs (AMD EPYC), summing to 71 s.", "BoltzTraP2, band interpolation and search for valleys (36 atoms, 26 bands, 98 irreducible k-points): 2 s on 4 vCPUs (AMD EPYC).", "Together these used 7.2 vCPU-hours."]}}